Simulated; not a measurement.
{"material": "amorphous Fe₅₂P₂₅Co₂₃", "nominal_atomic_percent": {"Co": 23.0, "Fe": 52.0, "P": 25.0}, "how_its_cells_were_made": "The learned potential PET-OMat-S 1.0 cooled 4 melts of about 100 atoms (starting temperature 1500 to 1600 K) at 17 to 18 K/ps, with its pressure corrected to DFT's, to 45% of their starting temperature, and then to 300 K in a few ps. VASP, in r²SCAN at one k-point, with collinear spin from a ferromagnetic start, then relaxed each glass's atoms and volume at 0 K. So fast a quench leaves more disorder than a real glass has, and the composition may really crystallise or unmix.", "cell": "Number 4 of 4. One cell's values scatter about the glass's.", "atoms_in_the_cell": {"Co": 23, "Fe": 52, "P": 25}, "structure": {"method": "A learned potential's quench, relaxed in r²SCAN by VASP.", "cubic_cell_side_angstrom": 10.482, "positions_angstrom": {"Co": [[5.77, 8.63, 3.1], [8.7, 10.42, 9.51], [3.71, 1.74, 8.13], [8.27, 5.07, 1.95], [3.72, 1.15, 5.51], [0.24, 4.12, 2.29], [8.12, 8.99, 3.32], [1.31, 6.52, 2.14], [6.78, 4.4, 0.1], [4.35, 3.54, 6.48], [4.27, 4.8, 9.98], [3.85, 8.79, 4.99], [1.17, 1.09, 5.4], [4.87, 9.91, 8.9], [8.26, 3.9, 8.5], [3.22, 2.59, 0.1], [2.4, 3.86, 8.44], [3.95, 10.02, 2.62], [6.04, 5.07, 8.15], [8.32, 3.38, 5.87], [1.72, 7.09, 4.61], [7.39, 9.64, 7.54], [2.55, 3.11, 4.51]], "Fe": [[3.27, 6.61, 0.56], [4.38, 2.0, 2.67], [6.86, 8.54, 9.73], [9.24, 8.06, 8.42], [1.68, 4.9, 6.29], [3.49, 7.45, 2.91], [0.64, 9.97, 9.74], [0.07, 2.79, 7.27], [2.13, 6.29, 8.8], [2.76, 8.61, 9.46], [3.3, 4.49, 2.19], [10.02, 1.31, 0.66], [7.58, 6.73, 3.92], [1.75, 9.39, 3.54], [9.14, 3.6, 0.26], [6.41, 8.67, 5.53], [3.63, 5.58, 4.97], [1.76, 4.69, 0.21], [0.43, 1.53, 2.98], [10.47, 9.39, 1.82], [7.15, 7.58, 1.46], [8.58, 2.36, 3.33], [6.24, 4.85, 5.18], [6.5, 0.63, 2.62], [5.61, 0.81, 6.91], [5.72, 2.7, 9.04], [0.56, 7.49, 10.34], [4.79, 8.61, 0.77], [7.64, 0.26, 5.28], [2.13, 0.45, 1.25], [9.86, 10.29, 4.33], [5.41, 5.89, 2.15], [9.96, 5.91, 4.23], [2.48, 10.23, 7.37], [9.4, 7.2, 2.01], [8.83, 8.41, 5.82], [1.03, 9.06, 5.79], [10.43, 5.14, 8.8], [0.07, 3.45, 4.66], [8.33, 6.21, 9.92], [0.15, 6.82, 6.7], [10.0, 10.41, 7.3], [7.45, 1.87, 0.68], [2.72, 7.41, 6.8], [4.67, 7.26, 8.8], [5.01, 0.69, 0.6], [6.45, 3.53, 2.64], [1.3, 1.85, 9.19], [8.03, 6.01, 6.42], [6.15, 2.18, 4.9], [5.29, 6.79, 6.45], [7.93, 1.51, 7.51]], "P": [[6.51, 3.25, 7.01], [8.16, 4.48, 4.04], [5.2, 3.08, 0.8], [2.52, 1.05, 3.58], [10.21, 5.56, 0.69], [2.19, 8.59, 1.31], [4.62, 3.68, 4.15], [2.23, 2.45, 6.71], [4.45, 8.83, 7.12], [9.87, 4.74, 6.55], [5.31, 6.89, 4.28], [7.02, 7.44, 7.73], [5.86, 6.42, 10.43], [5.35, 0.01, 4.48], [1.63, 5.03, 3.82], [3.09, 0.41, 9.72], [3.83, 5.42, 7.55], [1.28, 2.61, 1.1], [6.65, 0.53, 9.31], [0.97, 8.45, 8.02], [9.49, 1.59, 5.62], [9.48, 1.96, 9.09], [10.31, 8.11, 3.93], [8.97, 8.6, 0.22], [8.75, 0.41, 2.23]]}}, "density": {"method": "The volume that VASP's r²SCAN gave after the learned potential's quench.", "known_error": "Against 31 measured amorphous metals it was 3% high on average, and its root-mean-square error in a change was 9%.", "g_per_cm3": 7.26}}